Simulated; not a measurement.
{"formula": "RbLuGeS3", "space_group": "P2_1/m", "property": "electric field gradients and quadrupole couplings", "method": {"name": "r²SCAN+rVV10", "program": "dft", "known_error": "In our tests on 74 crystals, 83 quadrupole couplings of various elements lay typically 10% from the measured ones, and within 25% four times in five, though small ones can be far off."}, "notes": ["The gradients are for atoms at rest. Vzz is the tensor's principal value of largest size. A coupling is the size of eQVzz/h, for the isotope's tabulated quadrupole moment Q (Stone, IAEA, INDC(NDS)-0833, 2021). A site's number counts its element's sites in the structure's order.", "Spin–orbit coupling is left out, which can move the gradients at and beside Lu. In our tests it moved some heavy elements' by next to nothing, and Bi's in Bi₂Se₃ by over half.", "The remaining notes are on the crystal's structure and ground state.", "The gap in r²SCAN+rVV10 is typically 20 to 30% too narrow, by our tests."], "caution": "Some of these results are doubtful; see the notes after them.", "structure": {"cell": {"a": 8.377, "b": 3.825, "c": 10.669, "beta": 110.69}, "sites": [["Rb", "2e", 0.2315, 0.25, 0.275], ["Lu", "2e", 0.6325, 0.25, 0.1536], ["Ge", "2e", 0.1331, 0.25, 0.5605], ["S", "2e", 0.1232, 0.25, 0.7739], ["S", "2e", 0.6007, 0.25, 0.8991], ["S", "2e", 0.6679, 0.25, 0.4161]], "relaxed_in": "r²SCAN+rVV10", "starting_structure": "a calculated one from the Open Quantum Materials Database"}, "values": {"sites": {"Rb": {"Vzz_1e21_V_per_m2": -4.51, "asymmetry": 0.49, "Vzz_axis": "at 43° to its shortest bond (to S)", "isotope": "87Rb", "quadrupole_coupling_size_MHz": 14.6, "highest_NQR_line_MHz": 7.56}, "Lu": {"Vzz_1e21_V_per_m2": 2.18, "asymmetry": 0.47, "isotope": "175Lu", "quadrupole_coupling_size_MHz": 184, "highest_NQR_line_MHz": 38.6}, "Ge": {"Vzz_1e21_V_per_m2": -9.62, "asymmetry": 0.23, "isotope": "73Ge", "quadrupole_coupling_size_MHz": 45.6, "highest_NQR_line_MHz": 7.56}, "S1": {"Vzz_1e21_V_per_m2": 11.0, "asymmetry": 0.07, "isotope": "33S", "quadrupole_coupling_size_MHz": 18.4, "highest_NQR_line_MHz": 9.21}, "S2": {"Vzz_1e21_V_per_m2": 0.7, "asymmetry": 0.18, "isotope": "33S", "quadrupole_coupling_size_MHz": 1.18, "highest_NQR_line_MHz": 0.593}, "S3": {"Vzz_1e21_V_per_m2": 8.43, "asymmetry": 1.0, "isotope": "33S", "quadrupole_coupling_size_MHz": 14.1, "highest_NQR_line_MHz": 8.16}}}, "ground_state": {"method": "r²SCAN+rVV10", "program": "dft", "energy_above_hull_meV_per_atom": 24, "magnetic_order": "none"}, "notes_on_the_results": {"notes": ["Where the asymmetry is near 1, Vzz's sign and axis say little."]}, "run_times": {"this_property": ["r²SCAN+rVV10 single point with electric field gradients (12 atoms, 120 k-points): 17 s on 16 vCPUs (Intel Xeon)."]}}